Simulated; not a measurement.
{"formula": "Cu2SiSe3", "space_group": "Cc", "property": "point defect", "of": {"defect": "F on Se's site", "site": ["Se", "4a", 0.3828, 0.4152, 0.1217]}, "method": {"name": "r²SCAN supercell at one k-point, searched from several starting structures in PBEsol, corrected for its size, and set against HSE06's band edges", "program": "VASP 6.6.1, with our DFT code for the band edges and the permittivity, and pydefect 0.10.1 for the correction", "known_error": "Twenty donors' levels were 0.15 eV from measured ones on average, but the seven deeper than 0.1 eV were 0.4 off and the worst 1.4; formation energies were 0.5 eV off for Schottky and Frenkel pairs, nearly all in halides, and a like calculation of neutral oxygen vacancies was 0.8 eV off."}, "notes": ["F₂ is taken as no richer than at 1000 K and 1 bar, and all else is at 0 K.", "Only the nearest neighbours are listed, so longer bonds may be left out.", "The remaining notes are on the crystal's structure and ground state.", "r²SCAN puts Cu's and Ag's filled d levels too high, so such a compound's gap is typically 0.6 to 1.1 eV too narrow, and can close."], "values": {"host_band_gap_eV": 1.4, "stable_charges": [1, -1], "transition_levels": [{"charges": "+1/-1", "above_valence_band_eV": 0.89, "below_conduction_band_eV": 0.51}], "formation_energy_with_fermi_level_at_valence_band_top_eV": {"+1": 1.04, "-1": 2.81}, "formation_energy_with_fermi_level_in_mid_gap_eV": 1.74, "growth_for_these_energies": {"favours_the_defect": "most", "chemical_potentials_from_elements_at_0_K_eV": {"F": -4.14, "Se": -0.62}, "in_equilibrium_with": ["the phases into which the crystal would decompose, in its place", "solid Cu₄Si from our own calculations", "solid Cu₃SiSe₄ from OQMD", "solid SiF₄ from the Materials Project"]}}, "structure": {"cell": {"a": 6.676, "b": 11.727, "c": 6.681, "beta": 108.48}, "sites": [["Cu", "4a", 0, 0.0867, 0], ["Cu", "4a", 0.0088, 0.2548, 0.5013], ["Si", "4a", 0.0262, 0.4151, 0.0227], ["Se", "4a", 0.3828, 0.4152, 0.1217], ["Se", "4a", 0.3876, 0.0786, 0.143], ["Se", "4a", 0.3875, 0.2418, 0.6251]], "relaxed_in": "r²SCAN", "starting_structure": "a calculated one from the Materials Project"}, "ground_state": {"method": "r²SCAN", "program": "our DFT code", "energy_above_hull_meV_per_atom": 19, "magnetic_order": "none"}, "notes_on_the_results": {"notes": ["Charges from +1 to −1 were calculated, in a supercell of 48 atoms whose images lie 10.2 Å apart. There, at one mean-value k-point, away from Γ, VASP relaxed eleven defect structures with PBEsol, and then, with r²SCAN, the best at each charge that the defect held. A relaxation stops, often at its first step in the second functional, once it is predicted to gain under 4 meV more in the first or 8 meV in the second, and that gain is counted. One that runs out of steps may have up to 50 meV left. The size correction (after Kumagai and Oba) uses a static permittivity of 11.2 to 13.8 by axis. Of three sites it is on the one that is lowest at a charge of +1, by 0.01 and 0.30 eV in PBEsol. Its other charges were started only there, and on another site its levels may differ.", "Aligned by the mean electrostatic potential, HSE06's valence-band top lies 0.57 eV below r²SCAN's, and its conduction-band bottom 0.14 eV above r²SCAN's, whose gap is 0.69 eV with the supercell's settings. Unless it is said below, a deep level stays put while those edges move, so its depth changes by that edge's shift.", "The level (+1/−1) takes more than one electron at once (negative U), and there the charge 0 lies 0.50 eV higher by a hydrogen-like estimate.", "At a charge of +1, it has 1 Si at 1.61 Å, where Se had 1 Si at 2.26 Å and 3 Cu at 2.40 Å, and lies 0.8 Å off the site. At a charge of −1, it has 1 Si at 1.64 Å, where Se had 1 Si at 2.26 Å and 3 Cu at 2.40 Å, and lies 1.1 Å off the site, and one Si atom has moved 1.3 Å towards the defect's site.", "These energies put the crystal 19 meV per atom above its competing phases of other formulas, which is within the functional's error, so it is taken as level with them, which narrows the chemical potentials' range or fixes them."]}, "run_times": {"this_property": ["Our DFT code, r²SCAN single point (12 atoms, 36 k-points): 16 s on 4 vCPUs (AMD EPYC).", "Our DFT code, HSE06 single point with band energies (12 atoms, 4×4×4 k-mesh, bands at 1 k-point): 2.0 min on 16 vCPUs (AMD EPYC).", "Our DFT code, r²SCAN single point with band energies (12 atoms, 80 k-points, bands at 4 k-points): 26 s on 4 vCPUs (AMD EPYC).", "Our DFT code, r²SCAN DFPT Γ-point phonons, permittivity and Born charges with their ground state (12 atoms, 180 k-points, 180-point k-mesh for the density and further k-points of its own for the field's response): 3.1 min on 16 vCPUs (AMD EPYC).", "pydefect, finite-size charge corrections, 13 runs: 2 to 3 s each on 4 vCPUs (AMD EPYC), summing to 30 s.", "Its runs, timed or not, include those on the perfect crystal, and any on an element, but not those behind its hull of competing phases."]}}